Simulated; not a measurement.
{"formula": "CaTa4O11", "space_group": "P6_322", "property": "the electronic and static permittivities, Born charges and optical vibrations at Γ", "method": {"name": "the dielectric response, starting from the crystal as relaxed in LDA", "program": "our DFT code", "run_in": "LDA", "as_run": ["Our DFT code calculated the response to a field and the vibrations at Γ by perturbation theory in LDA, for the relaxed crystal. The k-mesh may be coarse for the vibrations. It wasn't refined further, since a small error in their forces would change the static permittivity by under 4%."], "by_quantity": ["birefringence: LDA, of the electrons alone, at long wavelengths; in size", "refractive index: LDA, of the electrons alone, at long wavelengths"], "in_general": "Perturbation theory gives the electronic permittivity and, except in most magnets, the Born charges. Where it can't take the ground state's functional, another stands in. Harmonic vibrations give the ions' part. Against measurements, r²SCAN's electronic permittivity was typically 5% off (HSE06's 2%), at worst 31% high or 66% low, and the top frequency 3%. Across 120 crystals, r²SCAN's static permittivity was typically 4% off below 20, and 21% above. Our DFT code gives the electrons' response and force constants. A repeat uses VASP. Our own scripts take slopes where runs give only forces or Berry phases, impose symmetry and sum rules, find the modes, and apply Gonze and Lee's formulas."}, "notes": ["Our DFT code calculated the response to a field and the vibrations at Γ by perturbation theory in LDA, for the relaxed crystal. The k-mesh may be coarse for the vibrations. It wasn't refined further, since a small error in their forces would change the static permittivity by under 4%."], "structure": {"cell": {"a": 6.15, "c": 12.226}, "sites": [["Ca", "2c", "1/3", "2/3", 0.25], ["Ta", "2d", "1/3", "2/3", 0.75], ["Ta", "6g", 0.6378, 0, 0], ["O", "4f", "1/3", "2/3", 0.0352], ["O", "6g", 0.2485, 0, 0], ["O", "12i", 0.0529, 0.4356, 0.6558]], "relaxed_in": "LDA", "starting_structure": "a measured one from the Crystallography Open Database"}, "values": {"electronic_permittivity": 5.18, "static_permittivity": 33.0, "refractive_index": 2.276, "birefringence": 0.082, "lowest_optical_vibration_at_Γ_in_cm⁻¹": 61, "highest_vibration_at_Γ_without_the_longitudinal_shift_in_cm⁻¹": 910, "highest_vibration_at_Γ_with_the_longitudinal_shift_in_cm⁻¹": 910}, "notes_on_the_results": {"notes": ["Electronic permittivity ε∞, with the ions held: 5.05 in the plane of a and b and 5.43 along c, with a mean of 5.18. Well below the gap and above the vibrations, the mean gives a refractive index of 2.276, and the birefringence is 0.082, with the higher index for a field along c.", "Born charges in e, as means over directions: Ca +2.55 (principal values +2.40, +2.40 and +2.85), Ta1 +7.56 (principal values +6.23, +6.23 and +10.22), Ta2 +7.07 (principal values +6.22, +6.59 and +8.41), O1 −2.71 (principal values −3.32, −3.32 and −1.49), O2 −2.86 (principal values −5.39, −2.19 and −0.98), O3 −2.89 (principal values −5.66, −2.01 and −1.00).", "Static permittivity, with the ions free and the cell held: 27.1 in the plane of a and b and 44.9 along c, with a mean of 33.0. Of the 27.8 that the ions add to the mean, 6.39 comes from the vibration at 164 cm⁻¹ (kinetic energy 46% O, 30% Ca and 24% Ta), 4.11 from that at 117 cm⁻¹ (61% Ta, 23% Ca and 17% O) and 3.31 from that at 283 cm⁻¹ (77% O and 23% Ta). The polar vibrations' mean frequency, weighted by what each adds and taken over inverse squares, is 180 cm⁻¹.", "Optical vibrations at Γ, without the longitudinal shift, run from 61 to 910 cm⁻¹, and number 93. The lowest one's kinetic energy is 89% Ta and 10% O, and the highest one's 100% O. With the field that a long polar wave brings, the polar vibrations reach 906 cm⁻¹ at most, so the highest frequency is still the 910 of one that isn't polar."]}, "run_times": {"this_calculation": ["Our DFT code, LDA DFPT Γ-point phonons, permittivity and Born charges with their ground state (32 atoms, 32 k-points, further k-points of its own for the field's response): 54 s on 16 vCPUs (AMD EPYC)."]}}